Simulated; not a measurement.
{"series": "dissociative adsorption, as the cover of the other sites changes (reaction: BH₃(g) → BH₂* + H*; crystal: Ge; face: (001)-2×1; at the two atoms of one dimer (bare Ge and bare Ge))", "what_changes": "the cover of the other sites", "about": "These values are gathered from the members' own records, and the series may have further members that aren't given here. A pair of members is compared in the methods that have both. The methods disagree on it if two put it in opposite orders, each by more than any stated margin, and it's otherwise too close to tell if one is within that margin. Signs are counted likewise. A percentage is null where the mean size is within the margin. Agreement between methods doesn't show that they're right.", "quantities": [{"quantity": "the barrier from the lowest earlier minimum on the surface to the saddle, in eV", "methods_and_checks": [{"for": ["Cl", "H"], "about": "Plane-wave PAW DFT on slabs in the DFT code, with no zero-point terms. A learned potential proposed the structures, r²SCAN+rVV10 converged them, and any other method is a single point on those. This sort of step missed our check against measurements. Against 3 measured activation energies of hydrides' and HCl's sticking on Si(001) and Ge(001), with zero-point terms added and the lowest of our mechanisms for each, r²SCAN+rVV10 was off by 0.33 eV on average (98% of their mean size), and too low in each. On the same structures the error was 0.26 eV (77%) in HSE06-D3(BJ), 0.21 eV (62%) in rev-vdW-DF2, 0.19 eV (57%) in RPBE. An apparent activation energy of sticking is only a rough measure of the saddle's energy from the gas. RPBE has no dispersion term, so can put a state that dispersion binds, as it does a large adsorbed molecule, far too high. The methods' agreement is therefore also counted without it. A value “on a cluster” is a hybrid's on the slab, corrected to the named method on a cluster that is cut from it, and so isn't independent of that hybrid's."}, {"for": ["none"], "about": "Plane-wave PAW DFT on slabs in the DFT code, with no zero-point terms. A learned potential proposed the structures, r²SCAN+rVV10 converged them, and any other method is a single point on those. This sort of step missed our check against measurements. Against 3 measured activation energies of hydrides' and HCl's sticking on Si(001) and Ge(001), with zero-point terms added and the lowest of our mechanisms for each, r²SCAN+rVV10 was off by 0.33 eV on average (98% of their mean size), and too low in each. On the same structures the error was 0.26 eV (77%) in HSE06-D3(BJ), 0.21 eV (62%) in rev-vdW-DF2, 0.19 eV (57%) in RPBE. An apparent activation energy of sticking is only a rough measure of the saddle's energy from the gas. RPBE has no dispersion term, so can put a state that dispersion binds, as it does a large adsorbed molecule, far too high. The methods' agreement is therefore also counted without it."}], "members": [{"member": "Cl", "note": "Its own record lists a doubt.", "r²SCAN+rVV10": 0.06, "HSE06-D3(BJ)": 0.04, "rev-vdW-DF2": 0.15, "RPBE": 0.18, "ωB97M-V on a cluster": -0.02}, {"member": "H", "note": "Its own record lists a doubt.", "r²SCAN+rVV10": 0.09, "HSE06-D3(BJ)": 0.09, "rev-vdW-DF2": 0.12, "RPBE": 0.12, "ωB97M-V on a cluster": 0.02}, {"member": "none", "note": "Its own record lists a doubt. In its lowest product a fragment is also bonded to a further atom of the surface, and other members may have missed such a form.", "r²SCAN+rVV10": 0.13, "HSE06-D3(BJ)": 0.14, "rev-vdW-DF2": 0.18, "RPBE": 0.18}], "agreement": {"margin": 0.03, "all methods but RPBE and ωB97M-V on a cluster": {"on_each_member's_sign": {"agree": 3, "disagree": 0}, "on_each_pair's_order": {"agree": 1, "disagree": 0, "too_close_to_tell": 2}}, "all methods": {"on_each_member's_sign": {"agree": 1, "disagree": 0, "too_close_to_tell": 2}, "on_each_pair's_order": {"agree": 1, "disagree": 1, "too_close_to_tell": 1}}, "HSE06-D3(BJ) against r²SCAN+rVV10": {"on_each_member's_sign": {"agree": 3, "disagree": 0}, "on_each_pair's_order": {"agree": 2, "disagree": 0, "too_close_to_tell": 1}, "mean_difference": -0.00333, "mean_absolute_difference_as_percent_of_the_mean_size": 10.7, "mean_absolute_difference_in_changes_between_members_as_percent_of_their_mean_size": 42.9}, "rev-vdW-DF2 against r²SCAN+rVV10": {"on_each_member's_sign": {"agree": 3, "disagree": 0}, "on_each_pair's_order": {"agree": 1, "disagree": 0, "too_close_to_tell": 2}, "mean_difference": 0.0567, "mean_absolute_difference_as_percent_of_the_mean_size": 60.7, "mean_absolute_difference_in_changes_between_members_as_percent_of_their_mean_size": 85.7}, "RPBE against r²SCAN+rVV10": {"on_each_member's_sign": {"agree": 3, "disagree": 0}, "on_each_pair's_order": {"agree": 1, "disagree": 0, "too_close_to_tell": 2}, "mean_difference": 0.0667, "mean_absolute_difference_as_percent_of_the_mean_size": 71.4, "mean_absolute_difference_in_changes_between_members_as_percent_of_their_mean_size": 128.6}, "ωB97M-V on a cluster against r²SCAN+rVV10": {"on_each_member's_sign": {"agree": 0, "disagree": 0, "too_close_to_tell": 2}, "on_each_pair's_order": {"agree": 0, "disagree": 0, "too_close_to_tell": 1}, "mean_difference": -0.075, "mean_absolute_difference_as_percent_of_the_mean_size": 100.0, "mean_absolute_difference_in_changes_between_members_as_percent_of_their_mean_size": null}}}, {"quantity": "the largest rise on the whole way from the reactants to the products, any desorption included, in eV", "methods_and_checks": [{"for": ["Cl", "H"], "about": "Plane-wave PAW DFT on slabs in the DFT code, with no zero-point terms. A learned potential proposed the structures, r²SCAN+rVV10 converged them, and any other method is a single point on those. This sort of step missed our check against measurements. Against 3 measured activation energies of hydrides' and HCl's sticking on Si(001) and Ge(001), with zero-point terms added and the lowest of our mechanisms for each, r²SCAN+rVV10 was off by 0.33 eV on average (98% of their mean size), and too low in each. On the same structures the error was 0.26 eV (77%) in HSE06-D3(BJ), 0.21 eV (62%) in rev-vdW-DF2, 0.19 eV (57%) in RPBE. An apparent activation energy of sticking is only a rough measure of the saddle's energy from the gas. RPBE has no dispersion term, so can put a state that dispersion binds, as it does a large adsorbed molecule, far too high. The methods' agreement is therefore also counted without it. A value “on a cluster” is a hybrid's on the slab, corrected to the named method on a cluster that is cut from it, and so isn't independent of that hybrid's."}, {"for": ["none"], "about": "Plane-wave PAW DFT on slabs in the DFT code, with no zero-point terms. A learned potential proposed the structures, r²SCAN+rVV10 converged them, and any other method is a single point on those. This sort of step missed our check against measurements. Against 3 measured activation energies of hydrides' and HCl's sticking on Si(001) and Ge(001), with zero-point terms added and the lowest of our mechanisms for each, r²SCAN+rVV10 was off by 0.33 eV on average (98% of their mean size), and too low in each. On the same structures the error was 0.26 eV (77%) in HSE06-D3(BJ), 0.21 eV (62%) in rev-vdW-DF2, 0.19 eV (57%) in RPBE. An apparent activation energy of sticking is only a rough measure of the saddle's energy from the gas. RPBE has no dispersion term, so can put a state that dispersion binds, as it does a large adsorbed molecule, far too high. The methods' agreement is therefore also counted without it."}], "members": [{"member": "Cl", "note": "Its own record lists a doubt.", "r²SCAN+rVV10": 0.06, "HSE06-D3(BJ)": 0.04, "rev-vdW-DF2": 0.15, "RPBE": 0.18, "ωB97M-V on a cluster": -0.02}, {"member": "H", "note": "Its own record lists a doubt.", "r²SCAN+rVV10": 0.09, "HSE06-D3(BJ)": 0.09, "rev-vdW-DF2": 0.12, "RPBE": 0.12, "ωB97M-V on a cluster": 0.02}, {"member": "none", "note": "Its own record lists a doubt. In its lowest product a fragment is also bonded to a further atom of the surface, and other members may have missed such a form.", "r²SCAN+rVV10": 0.13, "HSE06-D3(BJ)": 0.14, "rev-vdW-DF2": 0.18, "RPBE": 0.18}], "agreement": {"margin": 0.03, "all methods but RPBE and ωB97M-V on a cluster": {"on_each_member's_sign": {"agree": 3, "disagree": 0}, "on_each_pair's_order": {"agree": 1, "disagree": 0, "too_close_to_tell": 2}}, "all methods": {"on_each_member's_sign": {"agree": 1, "disagree": 0, "too_close_to_tell": 2}, "on_each_pair's_order": {"agree": 1, "disagree": 1, "too_close_to_tell": 1}}, "HSE06-D3(BJ) against r²SCAN+rVV10": {"on_each_member's_sign": {"agree": 3, "disagree": 0}, "on_each_pair's_order": {"agree": 2, "disagree": 0, "too_close_to_tell": 1}, "mean_difference": -0.00333, "mean_absolute_difference_as_percent_of_the_mean_size": 10.7, "mean_absolute_difference_in_changes_between_members_as_percent_of_their_mean_size": 42.9}, "rev-vdW-DF2 against r²SCAN+rVV10": {"on_each_member's_sign": {"agree": 3, "disagree": 0}, "on_each_pair's_order": {"agree": 1, "disagree": 0, "too_close_to_tell": 2}, "mean_difference": 0.0567, "mean_absolute_difference_as_percent_of_the_mean_size": 60.7, "mean_absolute_difference_in_changes_between_members_as_percent_of_their_mean_size": 85.7}, "RPBE against r²SCAN+rVV10": {"on_each_member's_sign": {"agree": 3, "disagree": 0}, "on_each_pair's_order": {"agree": 1, "disagree": 0, "too_close_to_tell": 2}, "mean_difference": 0.0667, "mean_absolute_difference_as_percent_of_the_mean_size": 71.4, "mean_absolute_difference_in_changes_between_members_as_percent_of_their_mean_size": 128.6}, "ωB97M-V on a cluster against r²SCAN+rVV10": {"on_each_member's_sign": {"agree": 0, "disagree": 0, "too_close_to_tell": 2}, "on_each_pair's_order": {"agree": 0, "disagree": 0, "too_close_to_tell": 1}, "mean_difference": -0.075, "mean_absolute_difference_as_percent_of_the_mean_size": 100.0, "mean_absolute_difference_in_changes_between_members_as_percent_of_their_mean_size": null}}}, {"quantity": "the saddle's energy from the gas, in eV", "methods_and_checks": [{"for": ["Cl", "H"], "about": "Plane-wave PAW DFT on slabs in the DFT code, with no zero-point terms. A learned potential proposed the structures, r²SCAN+rVV10 converged them, and any other method is a single point on those. This sort of step missed our check against measurements. Against 3 measured activation energies of hydrides' and HCl's sticking on Si(001) and Ge(001), with zero-point terms added and the lowest of our mechanisms for each, r²SCAN+rVV10 was off by 0.33 eV on average (98% of their mean size), and too low in each. On the same structures the error was 0.26 eV (77%) in HSE06-D3(BJ), 0.21 eV (62%) in rev-vdW-DF2, 0.19 eV (57%) in RPBE. An apparent activation energy of sticking is only a rough measure of the saddle's energy from the gas. RPBE has no dispersion term, so can put a state that dispersion binds, as it does a large adsorbed molecule, far too high. The methods' agreement is therefore also counted without it. A value “on a cluster” is a hybrid's on the slab, corrected to the named method on a cluster that is cut from it, and so isn't independent of that hybrid's."}, {"for": ["none"], "about": "Plane-wave PAW DFT on slabs in the DFT code, with no zero-point terms. A learned potential proposed the structures, r²SCAN+rVV10 converged them, and any other method is a single point on those. This sort of step missed our check against measurements. Against 3 measured activation energies of hydrides' and HCl's sticking on Si(001) and Ge(001), with zero-point terms added and the lowest of our mechanisms for each, r²SCAN+rVV10 was off by 0.33 eV on average (98% of their mean size), and too low in each. On the same structures the error was 0.26 eV (77%) in HSE06-D3(BJ), 0.21 eV (62%) in rev-vdW-DF2, 0.19 eV (57%) in RPBE. An apparent activation energy of sticking is only a rough measure of the saddle's energy from the gas. RPBE has no dispersion term, so can put a state that dispersion binds, as it does a large adsorbed molecule, far too high. The methods' agreement is therefore also counted without it."}], "members": [{"member": "Cl", "note": "Its own record lists a doubt.", "r²SCAN+rVV10": -1.43, "HSE06-D3(BJ)": -1.41, "rev-vdW-DF2": -0.98, "RPBE": -0.6, "ωB97M-V on a cluster": -1.31}, {"member": "H", "note": "Its own record lists a doubt.", "r²SCAN+rVV10": -1.48, "HSE06-D3(BJ)": -1.46, "rev-vdW-DF2": -1.12, "RPBE": -0.82, "ωB97M-V on a cluster": -1.37}, {"member": "none", "note": "Its own record lists a doubt. In its lowest product a fragment is also bonded to a further atom of the surface, and other members may have missed such a form.", "r²SCAN+rVV10": -1.35, "HSE06-D3(BJ)": -1.31, "rev-vdW-DF2": -1.01, "RPBE": -0.69}], "agreement": {"margin": 0.03, "all methods but RPBE and ωB97M-V on a cluster": {"on_each_member's_sign": {"agree": 3, "disagree": 0}, "on_each_pair's_order": {"agree": 2, "disagree": 0, "too_close_to_tell": 1}}, "all methods": {"on_each_member's_sign": {"agree": 3, "disagree": 0}, "on_each_pair's_order": {"agree": 2, "disagree": 1}}, "HSE06-D3(BJ) against r²SCAN+rVV10": {"on_each_member's_sign": {"agree": 3, "disagree": 0}, "on_each_pair's_order": {"agree": 3, "disagree": 0}, "mean_difference": 0.0267, "mean_absolute_difference_as_percent_of_the_mean_size": 1.9, "mean_absolute_difference_in_changes_between_members_as_percent_of_their_mean_size": 15.4}, "rev-vdW-DF2 against r²SCAN+rVV10": {"on_each_member's_sign": {"agree": 3, "disagree": 0}, "on_each_pair's_order": {"agree": 2, "disagree": 0, "too_close_to_tell": 1}, "mean_difference": 0.383, "mean_absolute_difference_as_percent_of_the_mean_size": 27.0, "mean_absolute_difference_in_changes_between_members_as_percent_of_their_mean_size": 84.6}, "RPBE against r²SCAN+rVV10": {"on_each_member's_sign": {"agree": 3, "disagree": 0}, "on_each_pair's_order": {"agree": 2, "disagree": 1}, "mean_difference": 0.717, "mean_absolute_difference_as_percent_of_the_mean_size": 50.5, "mean_absolute_difference_in_changes_between_members_as_percent_of_their_mean_size": 130.8}, "ωB97M-V on a cluster against r²SCAN+rVV10": {"on_each_member's_sign": {"agree": 2, "disagree": 0}, "on_each_pair's_order": {"agree": 1, "disagree": 0}, "mean_difference": 0.115, "mean_absolute_difference_as_percent_of_the_mean_size": 7.9, "mean_absolute_difference_in_changes_between_members_as_percent_of_their_mean_size": 20.0}}}, {"quantity": "the adsorption energy, in eV", "methods_and_checks": [{"for": ["Cl", "H"], "about": "Plane-wave PAW DFT on slabs in the DFT code, with no zero-point terms. A learned potential proposed the structures, r²SCAN+rVV10 converged them, and any other method is a single point on those. This sort of step missed our check against measurements. Against 3 measured activation energies of hydrides' and HCl's sticking on Si(001) and Ge(001), with zero-point terms added and the lowest of our mechanisms for each, r²SCAN+rVV10 was off by 0.33 eV on average (98% of their mean size), and too low in each. On the same structures the error was 0.26 eV (77%) in HSE06-D3(BJ), 0.21 eV (62%) in rev-vdW-DF2, 0.19 eV (57%) in RPBE. An apparent activation energy of sticking is only a rough measure of the saddle's energy from the gas. RPBE has no dispersion term, so can put a state that dispersion binds, as it does a large adsorbed molecule, far too high. The methods' agreement is therefore also counted without it. A value “on a cluster” is a hybrid's on the slab, corrected to the named method on a cluster that is cut from it, and so isn't independent of that hybrid's."}, {"for": ["none"], "about": "Plane-wave PAW DFT on slabs in the DFT code, with no zero-point terms. A learned potential proposed the structures, r²SCAN+rVV10 converged them, and any other method is a single point on those. This sort of step missed our check against measurements. Against 3 measured activation energies of hydrides' and HCl's sticking on Si(001) and Ge(001), with zero-point terms added and the lowest of our mechanisms for each, r²SCAN+rVV10 was off by 0.33 eV on average (98% of their mean size), and too low in each. On the same structures the error was 0.26 eV (77%) in HSE06-D3(BJ), 0.21 eV (62%) in rev-vdW-DF2, 0.19 eV (57%) in RPBE. An apparent activation energy of sticking is only a rough measure of the saddle's energy from the gas. RPBE has no dispersion term, so can put a state that dispersion binds, as it does a large adsorbed molecule, far too high. The methods' agreement is therefore also counted without it."}], "members": [{"member": "Cl", "note": "Its own record lists a doubt.", "r²SCAN+rVV10": -1.5, "HSE06-D3(BJ)": -1.45, "rev-vdW-DF2": -1.13, "RPBE": -0.79, "ωB97M-V on a cluster": -1.28}, {"member": "H", "note": "Its own record lists a doubt.", "r²SCAN+rVV10": -1.57, "HSE06-D3(BJ)": -1.55, "rev-vdW-DF2": -1.24, "RPBE": -0.94, "ωB97M-V on a cluster": -1.39}, {"member": "none", "note": "Its own record lists a doubt. In its lowest product a fragment is also bonded to a further atom of the surface, and other members may have missed such a form.", "r²SCAN+rVV10": -1.48, "HSE06-D3(BJ)": -1.45, "rev-vdW-DF2": -1.18, "RPBE": -0.88}], "agreement": {"margin": 0.03, "all methods but RPBE and ωB97M-V on a cluster": {"on_each_member's_sign": {"agree": 3, "disagree": 0}, "on_each_pair's_order": {"agree": 2, "disagree": 0, "too_close_to_tell": 1}}, "all methods": {"on_each_member's_sign": {"agree": 3, "disagree": 0}, "on_each_pair's_order": {"agree": 2, "disagree": 0, "too_close_to_tell": 1}}, "HSE06-D3(BJ) against r²SCAN+rVV10": {"on_each_member's_sign": {"agree": 3, "disagree": 0}, "on_each_pair's_order": {"agree": 2, "disagree": 0, "too_close_to_tell": 1}, "mean_difference": 0.0333, "mean_absolute_difference_as_percent_of_the_mean_size": 2.2, "mean_absolute_difference_in_changes_between_members_as_percent_of_their_mean_size": 33.3}, "rev-vdW-DF2 against r²SCAN+rVV10": {"on_each_member's_sign": {"agree": 3, "disagree": 0}, "on_each_pair's_order": {"agree": 2, "disagree": 0, "too_close_to_tell": 1}, "mean_difference": 0.333, "mean_absolute_difference_as_percent_of_the_mean_size": 22.0, "mean_absolute_difference_in_changes_between_members_as_percent_of_their_mean_size": 77.8}, "RPBE against r²SCAN+rVV10": {"on_each_member's_sign": {"agree": 3, "disagree": 0}, "on_each_pair's_order": {"agree": 2, "disagree": 0, "too_close_to_tell": 1}, "mean_difference": 0.647, "mean_absolute_difference_as_percent_of_the_mean_size": 42.6, "mean_absolute_difference_in_changes_between_members_as_percent_of_their_mean_size": 122.2}, "ωB97M-V on a cluster against r²SCAN+rVV10": {"on_each_member's_sign": {"agree": 2, "disagree": 0}, "on_each_pair's_order": {"agree": 1, "disagree": 0}, "mean_difference": 0.2, "mean_absolute_difference_as_percent_of_the_mean_size": 13.0, "mean_absolute_difference_in_changes_between_members_as_percent_of_their_mean_size": 57.1}}}, {"quantity": "the reaction energy, in eV", "methods_and_checks": [{"for": ["Cl", "H"], "about": "Plane-wave PAW DFT on slabs in the DFT code, with no zero-point terms. A learned potential proposed the structures, r²SCAN+rVV10 converged them, and any other method is a single point on those. This sort of step missed our check against measurements. Against 3 measured activation energies of hydrides' and HCl's sticking on Si(001) and Ge(001), with zero-point terms added and the lowest of our mechanisms for each, r²SCAN+rVV10 was off by 0.33 eV on average (98% of their mean size), and too low in each. On the same structures the error was 0.26 eV (77%) in HSE06-D3(BJ), 0.21 eV (62%) in rev-vdW-DF2, 0.19 eV (57%) in RPBE. An apparent activation energy of sticking is only a rough measure of the saddle's energy from the gas. RPBE has no dispersion term, so can put a state that dispersion binds, as it does a large adsorbed molecule, far too high. The methods' agreement is therefore also counted without it. A value “on a cluster” is a hybrid's on the slab, corrected to the named method on a cluster that is cut from it, and so isn't independent of that hybrid's."}, {"for": ["none"], "about": "Plane-wave PAW DFT on slabs in the DFT code, with no zero-point terms. A learned potential proposed the structures, r²SCAN+rVV10 converged them, and any other method is a single point on those. This sort of step missed our check against measurements. Against 3 measured activation energies of hydrides' and HCl's sticking on Si(001) and Ge(001), with zero-point terms added and the lowest of our mechanisms for each, r²SCAN+rVV10 was off by 0.33 eV on average (98% of their mean size), and too low in each. On the same structures the error was 0.26 eV (77%) in HSE06-D3(BJ), 0.21 eV (62%) in rev-vdW-DF2, 0.19 eV (57%) in RPBE. An apparent activation energy of sticking is only a rough measure of the saddle's energy from the gas. RPBE has no dispersion term, so can put a state that dispersion binds, as it does a large adsorbed molecule, far too high. The methods' agreement is therefore also counted without it."}], "members": [{"member": "Cl", "note": "Its own record lists a doubt.", "r²SCAN+rVV10": -1.71, "HSE06-D3(BJ)": -1.7, "rev-vdW-DF2": -1.34, "RPBE": -0.94, "ωB97M-V on a cluster": -1.55}, {"member": "H", "note": "Its own record lists a doubt.", "r²SCAN+rVV10": -1.76, "HSE06-D3(BJ)": -1.77, "rev-vdW-DF2": -1.44, "RPBE": -1.12, "ωB97M-V on a cluster": -1.63}, {"member": "none", "note": "Its own record lists a doubt. In its lowest product a fragment is also bonded to a further atom of the surface, and other members may have missed such a form.", "r²SCAN+rVV10": -1.68, "HSE06-D3(BJ)": -1.65, "rev-vdW-DF2": -1.35, "RPBE": -0.98}], "agreement": {"margin": 0.03, "all methods but RPBE and ωB97M-V on a cluster": {"on_each_member's_sign": {"agree": 3, "disagree": 0}, "on_each_pair's_order": {"agree": 2, "disagree": 0, "too_close_to_tell": 1}}, "all methods": {"on_each_member's_sign": {"agree": 3, "disagree": 0}, "on_each_pair's_order": {"agree": 2, "disagree": 1}}, "HSE06-D3(BJ) against r²SCAN+rVV10": {"on_each_member's_sign": {"agree": 3, "disagree": 0}, "on_each_pair's_order": {"agree": 2, "disagree": 0, "too_close_to_tell": 1}, "mean_difference": 0.01, "mean_absolute_difference_as_percent_of_the_mean_size": 1.0, "mean_absolute_difference_in_changes_between_members_as_percent_of_their_mean_size": 50.0}, "rev-vdW-DF2 against r²SCAN+rVV10": {"on_each_member's_sign": {"agree": 3, "disagree": 0}, "on_each_pair's_order": {"agree": 2, "disagree": 0, "too_close_to_tell": 1}, "mean_difference": 0.34, "mean_absolute_difference_as_percent_of_the_mean_size": 19.8, "mean_absolute_difference_in_changes_between_members_as_percent_of_their_mean_size": 62.5}, "RPBE against r²SCAN+rVV10": {"on_each_member's_sign": {"agree": 3, "disagree": 0}, "on_each_pair's_order": {"agree": 2, "disagree": 0, "too_close_to_tell": 1}, "mean_difference": 0.703, "mean_absolute_difference_as_percent_of_the_mean_size": 41.0, "mean_absolute_difference_in_changes_between_members_as_percent_of_their_mean_size": 162.5}, "ωB97M-V on a cluster against r²SCAN+rVV10": {"on_each_member's_sign": {"agree": 2, "disagree": 0}, "on_each_pair's_order": {"agree": 1, "disagree": 0}, "mean_difference": 0.145, "mean_absolute_difference_as_percent_of_the_mean_size": 8.4, "mean_absolute_difference_in_changes_between_members_as_percent_of_their_mean_size": 60.0}}}]}